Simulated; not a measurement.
{"formula": "Nb3Ag2", "space_group": "I4/mmm", "property": "optical response and colour of a metal", "method": {"name": "r²SCAN", "program": "dft", "known_error": "In our tests on 21 metals, its reflectance near 633 nm missed the measured one by 4 percentage points in the median, but by 19 to 28 in copper, TiN and AuAl₂, and in an earlier test by 38 in VN."}, "notes": ["The spectrum is that of independent particles, without local fields or spin–orbit coupling. The free electrons' damping isn't calculated, but taken as 0.1 eV. The transitions between bands are smeared by 0.1 eV, and their lifetimes, which would smooth peaks and dips, are left out.", "A reflectance is a flat surface's at normal incidence, and the colour is that of its mirror reflection in daylight. They and ε are means over polarisations. The film is free-standing and has that mean ε, and the sunlight is AM1.5G. The sphere is far smaller than the wavelength, and a value for a range is a mean over photon energy.", "r²SCAN puts the filled d bands of Ag too high, so any transitions from them begin too low, in a true metal by some tenths of an eV.", "The lowest plasmon is taken as the first energy at which ε₁ rises through zero with an ε₂ under 2, or under 5 if that zero is sharp. The strongest peak of energy loss can lie far higher. Over 8 eV ε₁ often grazes zero, so the plasmon can be many eV wide, and another zero could have counted. Its energy hasn't been tested against measurement."], "structure": {"cell": {"a": 3.374, "c": 15.528}, "sites": [["Nb", "2a", 0, 0, 0], ["Nb", "4e", 0, 0, 0.4039], ["Ag", "4e", 0, 0, 0.2027]], "relaxed_in": "r²SCAN", "starting_structure": "a calculated one from the Open Quantum Materials Database"}, "values": {"unscreened_plasma_energy_of_free_electrons_eV": 4.6, "least_unscreened_plasma_energy_over_polarisations_eV": 4.29, "polarisation_of_plasmon_and_onset": "none, as they are those of the mean ε", "lowest_plasmon_eV": 11.89, "interband_onset_eV": null, "reflectance_percent": {"450 nm": 59, "550 nm": 57, "633 nm": 59, "650 nm": 59}, "permittivity_at_633_nm": {"ε1": 2.0, "ε2": 30}, "interband_ε2": {"0.5 eV": 40, "0.75 eV": 47, "1 eV": 39, "1.25 eV": 35, "1.5 eV": 28, "2 eV": 30, "3 eV": 19, "5 eV": 11}, "colour_CIELAB": {"L*": 81, "a*": 1, "b*": 0, "C*": 1}, "sunlight_absorbed_by_an_opaque_piece_percent": 39, "daylight_through_a_10_nm_film_percent": 16, "width_of_hyperbolic_range_eV": 0.0, "absorption_of_a_small_sphere_in_water_um2_per_um3": {"400 to 700 nm": 11, "700 to 1350 nm": 4.2}, "mean_interband_ε2_from_800_to_2500_nm": 39}, "ground_state": {"method": "r²SCAN", "program": "dft", "energy_above_hull_meV_per_atom": 112, "magnetic_order": "none"}, "notes_on_the_results": {"notes": ["The free electrons' plasma energy is 4.60 eV (4.8 across c and 4.3 along c). The mean ε₁ first rises through zero at 1.08 eV, but with an ε₂ of 38 that is too damped to count as a plasmon. The lowest zero that is sharp, or has little loss, is the plasmon at 11.89 eV.", "The mean ε₂ of the transitions between bands is already over 1 at 0.3 eV, the lowest energy that is looked at, so no onset is given. A clear window, in which it stays under 1 just above the plasmon, is looked for only where the plasmon lies under 5 eV.", "At 633 nm, depending on the polarisation, it reflects 57% across c and 62% along c, a contrast of 5 points.", "The absorption of a small sphere of it in water has no strong, clear peak between 0.5 and 5 eV, but rises to 52 μm² per μm³ by 5 eV. The sphere's plasmon needs ε₁ near −3.5 and a small ε₂.", "From 3.31 eV to 3.75 eV, ε₁ is negative for one polarisation and positive for another, and that is the widest of several such stretches. But to count as hyperbolic it has to be larger in size than ε₂ in both, and no such range is 0.05 eV wide. Within that stretch it comes nearest at 3.52 eV, where ε is −3.3 + 15i across c and 2.3 + 15i along c."]}, "run_times": {"this_property": ["r²SCAN single point with independent-particle optics (5 atoms, 675 k-points, 82 bands, k·p interpolation between the k-points): 51 s on 4 vCPUs (AMD EPYC)."]}}